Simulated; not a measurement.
{"title": "A matched pair for the selective deposition of Mo: MoCl₅, with SiMe₃(NMe₂) as the inhibitor, on Mo(110) and on chlorinated Si₃N₄", "precursor": "MoCl₅ [molybdenum pentachloride]", "inhibitor": "SiMe₃(NMe₂) [(dimethylamino)trimethylsilane]", "co-reactant": "H₂ [hydrogen]", "series": ["Selective deposition: MoCl₅ [molybdenum pentachloride], after SiMe₃(NMe₂) [(dimethylamino)trimethylsilane], on two surfaces. The first is bare Mo(110), and the second is each member in turn"], "method": "Plane-wave PAW DFT, on periodic slabs. Learned potentials quenched any glass and proposed the poses and paths, and r²SCAN+rVV10 refined the lowest, so it gives the structures, bond lengths and charges. The other functionals' energies are single points on those structures, with hybrids only where the slab has a gap. A lower pose or path may exist, and only a few sorts of first reaction were searched. On a layer those were up to three sorts at what is left of the surface, and one attack on the inhibitor.", "known_errors": "Such calculations failed our test of whether they predict a measured selectivity. A kinetic rule, which we fixed beforehand, turned their energies into a call of growth on one surface, on the other, or with no selectivity. It was right for 22 of 50 published cases (44%), where always saying “no selectivity” is right for 25. Of the 25 selective cases it got 6 and had 3 backwards, and it called 9 of the other 25 selective. Where all the functionals agreed it was right for 19 of 38. On 24 further cases it got 11, as does that same guess. This tests the slabs, the energies and that rule together, and says nothing of any one energy's accuracy. The simpler comparisons of rates that are given here weren't tested themselves, and neither they nor the methods' agreement should be read as a forecast of whether or where a film grows. Each surface is one small, ideal patch, which is taken to stay as it is. A rate is that of the most reactive site that was found, however scarce, so a face with few such sites can seem as reactive as one with many. Steps, grain boundaries, dirt, later reactions, the precursor's decomposition in the gas and the growth of nuclei are left out, so a ratio of first steps' rates isn't a film's selectivity. This method's transition states missed our check against measurements: r²SCAN+rVV10 put 18 of 19, mostly of small molecules on silicon and metals, lower against the gas than experiments do, and was off by 0.38 eV on average (76% of their mean size, or 3.7 decades in a rate at 250 °C), and rev-vdW-DF2 by 0.30 eV (59%). A second check judged r²SCAN+rVV10's mean errors by pass marks that we fixed beforehand. Its measurements are mostly of small molecules, and its desorptions mostly of weakly bound ones, near 200 K. The 55 free-energy barriers to desorption from metals were 22% off, mostly too high, which passes, but is no better than guessing one value for all (rev-vdW-DF2 was 30% off, mostly too low, and misses). Without Au and Ag r²SCAN+rVV10's error is 32%, which would miss. The 31 on bare oxides and graphite were 18% off, which passes (rev-vdW-DF2 was 29% off, and misses). The 20 prefactors of desorption were 1.5 decades off, mostly too high, which only just passes, but is no better than guessing one value for all. The 16 free-energy barriers to a first reaction on metals were 26% off, mostly too low, which misses (rev-vdW-DF2 was 26% off, mostly too low, and misses). The 14 free-energy barriers to a layer's decomposition on metals were 51% off, mostly too high, which misses, and is no better than guessing one value for all (rev-vdW-DF2 was 50% off, and misses). The worst was four times too high, in a perfect layer that left its fragments no free site, and 3 more layers gave no value. The 10 chances that a precursor reacts at a collision were 4.2 decades off, too high in 8, which misses, and is no better than guessing one value for all (rev-vdW-DF2 was 4.0 decades off, too high in 8, and misses). About half of those references are our estimates from the dose that saturates a face, whereas the calculation is for its best site. The 12 chances that H₂ or CH₄ reacts at a collision with a metal were 1.6 decades off, too high in 12, which passes (rev-vdW-DF2 was 1.0 decades off, too high in 10, and passes). The 43 full layers' densities were 27% off, which misses. On metals the outcome was right for 42 of 43 molecules that react on heating, and 18 of 27 that leave whole, which misses. Another 5 of its slowest cases hadn't ended. No rate was checked for a precursor of Mo, Ru or Hf, on a native oxide, or for any precursor on a layer.", "definitions": "Energies are electronic ones, in eV, with no zero-point term. A binding energy, a top and a reaction energy count from the surface and the molecule apart, and are negative where they lie lower. A reaction's top is its highest saddle, or what stands in for one, and its products may lie higher still. Its barrier is that top above the whole molecule's bound state, as it's given. No barrier was searched between that state and the gas or a path's start, so the desorption barrier is taken as the binding's size. A reaction's values are those of the site where its path was followed, and its product may lie lower at another. A table of the fastest reaction's rates takes each method's own fastest at each temperature. But on a layer each reaction's way in from the gas was followed too, and gives the top where it's the harder step. A layer's loss counts from the intact layer, with any co-reactant apart. It's that of one of the better-held molecules, so a weaker one may go sooner, and the last ones later. A method that has no value for it is given r²SCAN+rVV10's in the fates. Those and the uptakes are a freshly dosed layer's, before any co-reactant. A star marks what is bound to the surface, and ·H a molecule or ligand that has taken up a hydrogen.", "rates": {"about": "Rates are by transition-state theory, from each named method's energies on r²SCAN+rVV10's structures, with a value for each temperature. The spread is the range of the methods' logarithms. rev-vdW-DF2 and optB88-vdW are close kin, so their agreement shows little. Gases are ideal, with their translation, rigid rotation, symmetry number and spin. Calculated vibrations are r²SCAN+rVV10's harmonic ones, of the whole molecule and of the surface's light atoms that it engages. A small imaginary one counts as real, and any under 50 cm⁻¹ is raised to that. Vibrations from the clean face are r²SCAN+rVV10's harmonic ones for the same sort of state without the inhibitor, so they leave out any entropy that crowding takes. Estimated vibrations come from a rule of ours, which turns a gas's rigid motions into soft vibrations and is fitted to calculated ones, so their prefactors are only typical ones. On 919 calculated states, most of them outside that fit, it misses the free energy's thermal part by 12% on average (about 13-fold in a rate at 280 °C), and by far more with bulky ligands, so it's shifted to match a like calculated state where there is one. Every site is taken to cover 0.2 nm², to match the calculated one, to ignore its neighbours and to trap each molecule that strikes it while it's empty. Desorption follows from that by detailed balance. “At once” marks a constant over kT/h, about 10¹³ s⁻¹, where this theory fails and no spread is given. A reaction's rate is how fast an unreacted site is converted for good, if that were its only reaction. A product can fall back until its by-product leaves, or until a further step uses it up, which is assumed to take a second. Only the time that a site spends unreacted is counted, so a rate can exceed that step's. A reaction with no barrier, whose product lies below the bound molecule, is taken straight from the gas, with no wait as that molecule, so its rate is an upper limit. A layer's group that leaves as a molecule counts as lost only once it's in the gas. An H atom that splits off an arriving molecule on a metal is assumed not to return. The rate includes the wait for a molecule, so it can't exceed the collisions, and methods that all reach that limit may still differ on the barrier. Tunnelling, other conformers and a weakly bound molecule's free gliding are left out, so the spread isn't the whole error. These are single steps on an ideal face, and not rates of growth.", "celsius": [250, 400, 550], "pressures_Pa": {"precursor": 10, "inhibitor": 100, "co-reactant": 100}}, "surfaces": {"Mo(110)": {"is": "bare Mo(110)", "work_function_eV": {"r²SCAN+rVV10": 4.74}}, "chlorinated Si₃N₄": {"is": "β-Si₃N₄(0001) with 6.0 Cl and 6.0 NH per nm²", "note": "The crystal's own narrow channels run straight through the slab, to its held back. Its lowest empty level lies at its back.", "slab's_band_edges_from_the_vacuum_eV": {"r²SCAN+rVV10": {"highest_filled": -6.46, "lowest_empty": -1.82}, "HSE06-D3(BJ)": {"highest_filled": -7.08, "lowest_empty": -2.04}}}}, "precursor_on_the_clean_surfaces": {"Mo(110)": {"cell": "1.12 nm², 64 atoms before the gas, 3×3 k-points and 510 eV", "doubts": ["Some of these results are doubtful; see the notes after them."], "whole_molecule": {"held_by": "4 bonds between its Mo and the face's Mo and 8 bonds between its Cl and the face's Mo", "shortest_distances_Å": {"its Mo to the face's Mo": 2.58, "its Cl to the face's Mo": 2.41}, "its_most_stretched_bond": "Mo–Cl, by 16%", "bader_charge_of_the_bound_molecule_e": -1.8, "binding_energy_eV": {"r²SCAN+rVV10": -6.78, "rev-vdW-DF2": -6.31, "optB88-vdW": -6.23, "spread": "0.55 eV (8%)"}, "vibrations": "calculated", "desorption": {"log10_prefactor_per_second_at_400_C": 17.4, "log10_rate_constant_per_second": {"r²SCAN+rVV10": [-46.6, -32.3, -23.3], "rev-vdW-DF2": [-42.0, -28.8, -20.4], "optB88-vdW": [-41.3, -28.2, -19.9], "spread": [5.3, 4.1, 3.4]}}}, "fastest_reaction_by_r²SCAN+rVV10_at_400_C": {"equation": "MoCl₅ → MoCl₄* + Cl*", "doubts": ["Some of these results are doubtful; see the notes after them."], "sort": "scission of its Mo–Cl bond", "bader_charge_of_the_gas's_atoms_at_its_end_e": -2.19, "reaction_energy_eV": {"r²SCAN+rVV10": -7.56, "rev-vdW-DF2": -6.98, "optB88-vdW": -6.85, "spread": "0.71 eV (9%)"}, "vibrations": "calculated", "notes_on_the_results": {"doubts": ["No barrier was found on the path to its product, so its rate is an upper limit."]}}, "notes_on_the_results": {"doubts": ["The search for poses also met a reacted state (MoCl₅ → MoCl₃* + Cl* + Cl*) at about -7.7 eV in r²SCAN+rVV10, below the bound molecule and every product on the surface that is given. No path to it is given, so the molecule may be held more firmly than these values and rates suggest."]}}, "chlorinated Si₃N₄": {"cell": "1.50 nm², 141 atoms before the gas, 1×1 k-points and 510 eV", "doubts": ["Some of these results are doubtful; see the notes after them."], "whole_molecule": {"held_by": "no bond or hydrogen bond, going by distances", "shortest_distances_Å": {"its Cl to the face's Cl": 3.55}, "bader_charge_of_the_bound_molecule_e": 0.0, "binding_energy_eV": {"r²SCAN+rVV10": -0.38, "rev-vdW-DF2": -0.34, "optB88-vdW": -0.5, "HSE06-D3(BJ)": -0.52, "spread": "0.18 eV (47%)"}, "vibrations": "calculated", "desorption": {"log10_rate_constant_per_second": {"r²SCAN+rVV10": ["at once", "at once", "at once"], "rev-vdW-DF2": ["at once", "at once", "at once"], "optB88-vdW": [12.9, "at once", "at once"], "HSE06-D3(BJ)": [12.6, "at once", "at once"]}}}, "fastest_reaction_by_r²SCAN+rVV10_at_400_C": {"equation": "MoCl₅ → MoCl₅, which only trades Cl with the face, and is left with no bond to it", "doubts": ["Some of these results are doubtful; see the notes after them."], "sort": "a reaction in which the face's Si–Cl bond parts", "lengths_at_its_top_Å": {"Si–Cl, parting": 2.94, "Cl–Si, forming": 2.72}, "bader_charge_of_the_gas's_atoms_at_its_end_e": -0.39, "reaction_energy_eV": {"r²SCAN+rVV10": -0.35, "rev-vdW-DF2": -0.31, "optB88-vdW": -0.47, "HSE06-D3(BJ)": -0.49, "spread": "0.18 eV (51%)"}, "vibrations": "calculated", "log10_prefactor_per_second_at_400_C": 11.8, "notes_on_the_results": {"doubts": ["Its product is a neutral MoCl₅ with no bond to the face, which could desorb. That wasn't calculated, so its rate isn't that of anything's staying, and leaves out any escape before that product falls back."]}}, "other_reactions": [{"equation": "N–H* + MoCl₅ → N–MoCl₄* + HCl", "no_result": "DFT followed it, but its top, its product or its rate was unsound, so its values are left out. As calculated it wasn't clearly faster than those that are given, though it might be."}], "notes_on_the_results": {"doubts": ["D3's coefficients for Mo switch near these structures, by a step of about 0.11 eV for each such atom, so HSE06-D3(BJ)'s values are less sure."]}}}, "inhibitor_on_the_clean_surfaces": {"Mo(110)": {"cell": "1.12 nm², 64 atoms before the gas, 3×3 k-points and 510 eV", "whole_molecule": {"held_by": "1 bond between its N and the face's Mo", "shortest_distances_Å": {"its N to the face's Mo": 2.45}, "its_most_stretched_bond": "Si–N, by 5%", "bader_charge_of_the_bound_molecule_e": -0.12, "binding_energy_eV": {"r²SCAN+rVV10": -1.33, "rev-vdW-DF2": -1.1, "optB88-vdW": -1.15, "spread": "0.23 eV (17%)"}, "vibrations": "calculated", "desorption": {"log10_prefactor_per_second_at_400_C": 18.3, "log10_rate_constant_per_second": {"r²SCAN+rVV10": [6.1, 8.9, 10.6], "rev-vdW-DF2": [8.4, 10.6, 12.0], "optB88-vdW": [7.9, 10.3, 11.7], "spread": [2.3, 1.7, 1.4]}}}, "fastest_reaction_by_r²SCAN+rVV10_at_400_C": {"equation": "SiMe₃(NMe₂) → C₅H₁₄NSi* + H*, by C–H scission", "doubts": ["Some of these results are doubtful; see the notes after them."], "sort": "scission of one of its C–H bonds", "lengths_at_its_top_Å": {"C–H, parting": 1.43}, "bader_charge_of_the_gas's_atoms_at_its_end_e": -1.11, "reaction_energy_eV": {"r²SCAN+rVV10": -2.35, "rev-vdW-DF2": -2.03, "optB88-vdW": -1.97, "spread": "0.38 eV (16%)"}, "vibrations": "calculated", "log10_prefactor_per_second_at_400_C": 12.0, "notes_on_the_results": {"doubts": ["By r²SCAN+rVV10 at 400 °C its H could return within a second, so its rate holds only if that H is carried off.", "Its reaction energy is that of a lower form of the product, to which no way was calculated."]}}, "other_reactions": [{"equation": "SiMe₃(NMe₂) → SiC₄H₁₂N* + CH₃*", "doubts": ["Some of these results are doubtful; see the notes after them."], "r²SCAN+rVV10": {"reaction_energy_eV": -2.36}, "notes_on_the_results": {"doubts": ["At 400 °C its product mostly falls back.", "Its reaction energy is that of a lower form of the product, to which no way was calculated."]}}, {"equation": "SiMe₃(NMe₂) → SiMe₃* + NMe₂*", "doubts": ["Some of these results are doubtful; see the notes after them."], "r²SCAN+rVV10": {"reaction_energy_eV": -2.42}, "notes_on_the_results": {"doubts": ["No path was found.", "On its path the molecule comes near its periodic image, so the values include that contact."]}}]}, "chlorinated Si₃N₄": {"cell": "1.50 nm², 141 atoms before the gas, 1×1 k-points and 510 eV", "whole_molecule": {"held_by": "no bond or hydrogen bond, going by distances", "shortest_distances_Å": {"its N to the face's Cl": 3.1}, "bader_charge_of_the_bound_molecule_e": 0.01, "binding_energy_eV": {"r²SCAN+rVV10": -0.41, "rev-vdW-DF2": -0.39, "optB88-vdW": -0.57, "HSE06-D3(BJ)": -0.49, "ωB97M-V": -0.47, "spread": "0.18 eV (44%)"}, "vibrations": "calculated", "desorption": {"log10_rate_constant_per_second": {"r²SCAN+rVV10": ["at once", "at once", "at once"], "rev-vdW-DF2": ["at once", "at once", "at once"], "optB88-vdW": [12.0, 12.9, "at once"], "HSE06-D3(BJ)": [12.7, "at once", "at once"], "ωB97M-V": [12.9, "at once", "at once"]}}}, "fastest_reaction_by_r²SCAN+rVV10_at_400_C": {"equation": "Cl* + SiMe₃(NMe₂) → NMe₂* + SiMe₃Cl", "doubts": ["Some of these results are doubtful; see the notes after them."], "sort": "a swap of its NMe₂ for the face's Cl", "lengths_at_its_top_Å": {"Cl–Si, parting": 3.86, "Si–N, parting": 1.92, "Si–Cl, forming": 3.35, "N–Si, forming": 2.57}, "reaction_energy_with_the_by_product_in_the_gas_eV": {"r²SCAN+rVV10": -0.23, "rev-vdW-DF2": -0.18, "optB88-vdW": -0.22, "HSE06-D3(BJ)": -0.21, "ωB97M-V": -0.29, "spread": "0.11 eV (48%)"}, "desorption_barrier_of_the_by_product_eV": {"r²SCAN+rVV10": 0.31, "rev-vdW-DF2": 0.3, "optB88-vdW": 0.43, "HSE06-D3(BJ)": 0.39, "ωB97M-V": 0.36, "spread": "0.13 eV (42%)"}, "vibrations": "calculated", "log10_prefactor_per_second_at_400_C": 7.8, "notes_on_the_results": {"doubts": ["One of its bonds parts where no saddle was located, so its saddle is that of another stage."]}}}}, "inhibitor_layers": {"Mo(110)": {"form": "a layer of SiC₅H₁₄N from SiMe₃(NMe₂), held by C–Mo and N–Mo bonds (SiMe₃(NMe₂) → SiC₅H₁₄N* + ½ H₂)", "molecules_in_the_cell": 3, "molecules_per_nm2": 2.0, "height_Å": 5.5, "bonds_to_the_face": {"C–Mo": {"for_each_molecule": 2.3, "mean_Å": 2.36}, "N–Mo": {"for_each_molecule": 1.0, "mean_Å": 2.44}}, "share_of_the_face_hidden_from_above": 0.82, "widest_opening_from_above_Å": 1.9, "widest_opening_with_one_missing_Å": 7.2, "energy_of_adding_the_first_eV": {"r²SCAN+rVV10": -1.64, "rev-vdW-DF2": -1.46, "optB88-vdW": -1.42, "spread": "0.22 eV (13%)"}, "loss_by_heat": {"equation": "C₅H₁₄NSi* → CH₂* + C₄H₁₂NSi*", "doubts": ["Only the scission of one of each molecule's Si–C bonds was searched. Its other bonds may part far sooner.", "Some of these results are doubtful; see the notes after them."], "reaction_energy_eV": {"r²SCAN+rVV10": -0.34, "rev-vdW-DF2": -0.27, "optB88-vdW": -0.13, "spread": "0.21 eV (62%)"}, "vibrations": "calculated and estimated", "log10_rate_of_crossing_its_top_per_molecule_per_second": {"r²SCAN+rVV10": [10.1, 10.6, 11.0], "rev-vdW-DF2": [10.3, 10.8, 11.1], "optB88-vdW": [9.4, 10.1, 10.5], "spread": [0.9, 0.7, 0.6]}, "notes_on_the_results": {"doubts": ["By r²SCAN+rVV10 at 400 °C its product mostly falls back, so its rate of crossing is an upper limit on its decomposing by this path.", "In C₅H₁₄NSi* → CH₂* + C₄H₁₂NSi* nothing was followed to the gas. Its products lie where the path ended, which may be far above their lowest places. So the molecule may decompose nearly as fast as it crosses that top."]}}, "loss_by_H₂": {"equation": "C₅H₁₄NSi* + H₂ → SiMe₃(NMe₂) + H*", "doubts": ["Some of these results are doubtful; see the notes after them."], "reaction_energy_with_the_by_product_in_the_gas_eV": {"r²SCAN+rVV10": 0.46, "rev-vdW-DF2": 0.46, "optB88-vdW": 0.58, "spread": "0.12 eV (26%)"}, "vibrations": "calculated", "notes_on_the_results": {"doubts": ["Its path passes through a minimum at -1.47 eV in r²SCAN+rVV10, and its rate includes the wait there, with another state's vibrations standing in for that minimum's.", "This is of H₂'s binding. The bound molecule has a bond far longer than in the gas (H–H, by 25%), so it's only loosely called whole.", "The layer is crowded, in that its weakest molecule gains 0.4 eV less than a lone one in r²SCAN+rVV10. Any one molecule's loss can relieve that, so a fast loss may only thin the layer."]}}}, "chlorinated Si₃N₄": {"no_layer": "No layer was built, since by r²SCAN+rVV10 the whole molecule leaves within a second even at 100 °C, and no reaction that was found would leave a lasting product within an hour at 1 kPa and up to 400 °C."}}, "precursor_on_a_layer_with_one_molecule_missing": {"Mo(110)": {"note": "These take the layer as given, though r²SCAN+rVV10 doesn't show it to stay at 250 or 400 or 550 °C.", "cell": "1.54 nm², with 130 atoms in the slab and its layer, 2×2 k-points and a cutoff of 510 eV", "not_searched": ["No further reaction was searched, since in the learned potential the precursor reacts freely with the face itself."], "whole_molecule": {"held_by": "bonding of its Mo to the face's Mo and bonding of its Cl to the face's Mo", "shortest_distances_Å": {"its Cl to the face's Mo": 2.45, "its Mo to the face's Mo": 2.63}, "height_of_its_Mo_above_the_undisturbed_layer's_highest_heavy_atom_Å": -2.5, "bader_charge_of_the_bound_molecule_e": -1.97, "binding_energy_eV": {"r²SCAN+rVV10": -7.35, "rev-vdW-DF2": -6.75, "optB88-vdW": -6.74, "spread": "0.61 eV (8%)"}, "vibrations": "estimated", "desorption": {"log10_prefactor_per_second_at_400_C": 18.1, "log10_rate_constant_per_second": {"r²SCAN+rVV10": [-51.4, -35.9, -26.1], "rev-vdW-DF2": [-45.7, -31.4, -22.4], "optB88-vdW": [-45.6, -31.4, -22.4], "spread": [5.8, 4.5, 3.7]}}}, "fastest_reaction_by_r²SCAN+rVV10_at_400_C": {"equation": "MoCl₅ → MoCl₄* + Cl*", "doubts": ["Some of these results are doubtful; see the notes after them."], "sort": "scission of its Mo–Cl bond", "reaction_energy_eV": {"r²SCAN+rVV10": -7.4, "rev-vdW-DF2": -6.86, "optB88-vdW": -6.82, "spread": "0.58 eV (8%)"}, "vibrations": "from the clean face and estimated", "notes_on_the_results": {"doubts": ["No barrier was found on the path to its product, so its rate is an upper limit.", "That nothing hinders its way from the gas is the learned potential's finding alone."]}}, "other_reactions": [{"equation": "MoCl₅ → its products* (Mo–Cl parted)", "doubts": ["Some of these results are doubtful; see the notes after them."], "r²SCAN+rVV10": {"reaction_energy_eV": -7.59}, "notes_on_the_results": {"doubts": ["No barrier was found.", "That nothing hinders its way from the gas is the learned potential's finding alone."]}}]}}, "comparison": {"about": "These are calculated steps on ideal slabs, and no forecast of whether or where a film grows, even where the methods agree. A rule that we built on such steps called 22 of 50 published cases of selective deposition rightly (44%), where always saying “no selectivity” gets 25. What follows comes from the same states as the rates above. The precursor's uptake is how often an empty site gains it for at least a second. Where the bound molecule stays that long, every collision is assumed to count, less any that a calculated saddle before that state turns back. Otherwise it's the collisions times the chance of its likeliest reaction that leaves its central atom there. It has a range where a product can fall back or carry that atom off, or where the whole molecule, if it ignored its neighbours, would fill most sites but leaves within a second, as the further step that uses that state up takes a second or no time. Where r²SCAN+rVV10 has a by-product leave within that second, its calculated exit is the further step, and gives no range. By our own criterion the inhibitor stays where a lone molecule takes the layer's form within 100 s at 100 Pa, and then can't return to the gas within a second. A form that loses an H to a metal, or an acidic one to a bare metallic nitride's N or a metal's adsorbed O (whose hop to the metal is assumed), stays instead unless it's over 0.2 eV uphill in free energy, with that H adsorbed or gone as H₂ at 0.1 Pa, and always where we lack the H's energy. The layer is then taken to be complete, unless heat removes one of its molecules, or takes one over the top of a scission on a metal (other than a β hydrogen's), within a second, which may only thin it, and the precursor then has no rate. Nor has it where a form that wouldn't last crosses such a top, or loses one of two fragments other than H, sooner than it returns to the gas. Otherwise, where no form stays the surface is taken to be clean, though a few molecules may still break there, and where only another form does, whose layer wasn't calculated, the precursor has no rate. A layer is full by our own cut-off on what a further molecule gains, and a missing molecule's site is as it was before the inhibitor came. Further bonds, cross-links and reactions of a molecule's leftover ligands are left out, and only a few sorts of loss were searched. A form that has given off a by-product is assumed not to return, though on a hydroxylated oxide it might, by taking a neighbouring OH's proton.", "the_inhibitor's_fate": {"Mo(110)": {"note": "These leave out a possible way of decomposing, which wasn't searched.", "r²SCAN+rVV10": ["thins or decomposes", "thins or decomposes", "thins or decomposes"], "rev-vdW-DF2": ["thins or decomposes", "thins or decomposes", "thins or decomposes"], "optB88-vdW": ["thins or decomposes", "thins or decomposes", "thins or decomposes"]}, "chlorinated Si₃N₄": {"r²SCAN+rVV10": ["reacts too slowly to stay", "reacts too slowly to stay", "reacts too slowly to stay"], "rev-vdW-DF2": ["reacts too slowly to stay", "reacts too slowly to stay", "reacts too slowly to stay"], "optB88-vdW": ["reacts too slowly to stay", "reacts too slowly to stay", "reacts too slowly to stay"], "HSE06-D3(BJ)": ["reacts too slowly to stay", "reacts too slowly to stay", "reacts too slowly to stay"], "ωB97M-V": ["reacts too slowly to stay", "reacts too slowly to stay", "reacts too slowly to stay"]}}, "at_400_C": {"without the inhibitor": "By r²SCAN+rVV10, on Mo(110) the precursor binds by 6.8 eV and stays, and is assumed to be taken up at every collision, which is an upper limit, as any barrier on its way in is left out. On chlorinated Si₃N₄ the precursor's uptake isn't known here."}}, "run_times": {"about": "Measured hours of all the calculations that this pair draws on, most of which other records share. A card is a GPU.", "programs": ["dft", "dft", "PET-MAD-S 1.6.0", "simple-dftd3 1.7"], "r²SCAN+rVV10": {"core_hours": 1679.14}, "rev-vdW-DF2": {"core_hours": 125.62}, "optB88-vdW": {"core_hours": 110.05}, "HSE06-D3(BJ)": {"core_hours": 69.24, "card_hours": 0.01}, "ωB97M-V": {"core_hours": 58.51, "card_hours": 0.01}, "searches, and other runs": {"core_hours": 442.54, "card_hours": 0.22}}}